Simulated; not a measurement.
{"formula": "SbNS", "space_group": "P2_1/c", "property": "phonon spectrum", "method": {"name": "harmonic phonons by finite displacements in r²SCAN+rVV10", "program": "Our DFT code for the forces and phonopy 4.13 for the interpolation, with our own scripts for the force constants and sums", "known_error": "In our tests of r²SCAN, 11 of 136 crystals with a measured structure had an imaginary mode, and in 7 crystals whose lowest mode was at 20i to 73i cm⁻¹, VASP's lay within 9 cm⁻¹ of it."}, "notes": ["The force constants are from frozen waves at 8 distinct wavevectors, on a superlattice that is at least 10 Å across.", "The LO–TO splitting is from Born charges and ε∞ found by perturbation theory in our DFT code with r²SCAN.", "The zone's boundary is listed only where a wave doubles the cell.", "The dispersion's lines are in the reciprocal axes of the conventional cell, and run from Γ up to the wave that doubles the primitive cell. A point with * is interpolated, which is least sure for the lowest branches, and can make a real mode imaginary. At ζ = 0 the longitudinal modes have their shift for that direction. A mode with * that lies below the lowest calculated one may be the interpolation's own error.", "A negative frequency is an imaginary one.", "Wavevectors q are in the reciprocal axes of the conventional cell.", "The values leave out spin–orbit coupling.", "The remaining notes are on the crystal's structure and ground state.", "The gap in r²SCAN+rVV10 is typically 20 to 30% too narrow, by our tests."], "caution": "Some of these results are doubtful; see the notes after them.", "structure": {"cell": {"a": 11.352, "b": 5.011, "c": 8.609, "beta": 131.83}, "sites": [["Sb", "4e", 0.0964, 0.1656, 0.1858], ["N", "4e", 0.4972, 0.1066, -0.016], ["S", "4e", 0.1563, 0.6841, 0.9346]], "relaxed_in": "r²SCAN+rVV10", "starting_structure": "a calculated one from the Alexandria database"}, "values": {"has_imaginary_modes": true, "most_imaginary_frequency_cm-1": -19, "most_imaginary_at": "q = (0, 1/2, 1/2)", "highest_frequency_cm-1": 2396, "optical_frequencies_at_gamma_cm-1": [15, 24, 26, 33, 38, 42, 44, 46, 65, 67, 73, 75, 87, 89, 99, 110, 111, 128, 130, 140, 142, 171, 172, 267, 276, 286, 302, 319, 321, 348, 348, 2396, 2396], "frequencies_at_zone_boundary_cm-1": {"q = (0, 1/2, 1/2)": [-19, -19, 23, 23, 36, 36, 42, 42, 42, 42, 61, 61, 70, 70, 82, 82, 88, 88, 112, 112, 132, 132, 136, 136, 175, 175, 281, 281, 292, 292, 334, 334, 339, 339, 2396, 2396], "q = (1/2, 0, 0)": [4, 8, 9, 23, 23, 25, 31, 40, 42, 43, 45, 63, 66, 74, 74, 87, 89, 101, 109, 110, 128, 130, 140, 142, 171, 172, 267, 276, 287, 302, 319, 321, 348, 350, 2396, 2396], "q = (0, 1/2, 0)": [13, 13, 31, 31, 35, 35, 40, 40, 44, 44, 56, 56, 68, 68, 82, 82, 89, 89, 112, 112, 128, 128, 139, 139, 176, 176, 277, 277, 296, 296, 334, 334, 339, 339, 2396, 2396], "q = (0, 0, 1/2)": [13, 13, 24, 24, 32, 32, 42, 42, 44, 44, 55, 55, 64, 64, 82, 82, 88, 88, 108, 108, 130, 130, 146, 146, 172, 172, 269, 269, 299, 299, 320, 320, 353, 353, 2396, 2396], "q = (1/2, 1/2, 1/2)": [14, 14, 21, 21, 38, 38, 38, 38, 42, 42, 58, 58, 70, 70, 80, 80, 90, 90, 111, 111, 133, 133, 136, 136, 175, 175, 281, 281, 292, 292, 334, 334, 339, 339, 2396, 2396], "q = (1/2, 1/2, 0)": [14, 14, 21, 21, 38, 38, 41, 41, 44, 44, 57, 57, 69, 69, 82, 82, 89, 89, 112, 112, 128, 128, 139, 139, 176, 176, 277, 277, 296, 296, 334, 334, 339, 339, 2396, 2396], "q = (1/2, 0, 1/2)": [16, 16, 22, 22, 27, 27, 43, 43, 43, 43, 56, 56, 65, 65, 80, 80, 88, 88, 109, 109, 129, 129, 147, 147, 172, 172, 269, 269, 298, 298, 320, 320, 354, 354, 2396, 2396]}, "dispersion_cm-1": {"(ζ, 0, 0)": {"ζ = 0": [0, 0, 0, 15, 24, 26, 33, 38, 42, 44, 46, 65, 67, 73, 75, 87, 89, 99, 110, 111, 128, 130, 140, 142, 171, 172, 267, 276, 287, 302, 319, 321, 348, 350, 2396, 2396], "ζ = 1/4*": [2, 5, 14, 16, 24, 25, 32, 40, 42, 42, 47, 64, 67, 73, 74, 87, 89, 100, 110, 110, 128, 130, 140, 142, 171, 172, 267, 276, 287, 302, 319, 321, 348, 350, 2396, 2396], "ζ = 1/2": [4, 8, 9, 23, 23, 25, 31, 40, 42, 43, 45, 63, 66, 74, 74, 87, 89, 101, 109, 110, 128, 130, 140, 142, 171, 172, 267, 276, 287, 302, 319, 321, 348, 350, 2396, 2396]}, "(0, ζ, 0)": {"ζ = 0": [0, 0, 0, 15, 25, 26, 33, 38, 42, 45, 46, 65, 73, 75, 86, 89, 89, 99, 110, 111, 130, 130, 140, 142, 171, 172, 276, 286, 286, 302, 321, 327, 348, 348, 2396, 2396], "ζ = 1/4*": [-16, 8, 21, 23, 32, 32, 36, 37, 42, 43, 55, 61, 67, 72, 81, 88, 89, 96, 111, 112, 128, 134, 136, 142, 174, 175, 273, 286, 292, 298, 325, 332, 343, 346, 2396, 2396], "ζ = 1/3*": [-20, 16, 22, 24, 34, 35, 42, 43, 43, 44, 56, 58, 64, 72, 78, 88, 89, 93, 112, 112, 127, 132, 137, 141, 174, 176, 273, 285, 294, 297, 327, 334, 340, 344, 2396, 2396], "ζ = 1/2": [13, 13, 31, 31, 35, 35, 40, 40, 44, 44, 56, 56, 68, 68, 82, 82, 89, 89, 112, 112, 128, 128, 139, 139, 176, 176, 277, 277, 296, 296, 334, 334, 339, 339, 2396, 2396]}, "(0, 0, ζ)": {"ζ = 0": [0, 0, 0, 15, 24, 26, 33, 38, 42, 44, 46, 65, 67, 73, 75, 87, 89, 99, 110, 111, 128, 130, 142, 148, 171, 172, 267, 276, 293, 302, 319, 321, 348, 352, 2396, 2396], "ζ = 1/4*": [10, 15, 19, 25, 27, 30, 32, 37, 42, 44, 49, 62, 65, 68, 76, 87, 88, 94, 109, 110, 129, 130, 144, 147, 172, 172, 267, 274, 295, 301, 319, 320, 350, 353, 2396, 2396], "ζ = 1/2": [13, 13, 24, 24, 32, 32, 42, 42, 44, 44, 55, 55, 64, 64, 82, 82, 88, 88, 108, 108, 130, 130, 146, 146, 172, 172, 269, 269, 299, 299, 320, 320, 353, 353, 2396, 2396]}}, "density_of_states": {"bin_width_cm-1": 200, "percent_of_modes": [71, 22, 0, 0, 0, 0, 0, 0, 0, 0, 0, 6], "percent_imaginary": 1.4}, "mean_frequency_cm-1": null, "zero_point_energy_meV_per_atom": null, "vibrational_entropy_J_per_K_mol_atoms": null, "isochoric_heat_capacity_J_per_K_mol_atoms": null}, "ground_state": {"method": "r²SCAN+rVV10", "program": "our DFT code", "energy_above_hull_meV_per_atom": 90, "magnetic_order": "none"}, "notes_on_the_results": {"notes": ["There are imaginary modes at 1 of the 8 wavevectors that were calculated. The lowest calculated mode is 19i cm⁻¹ at q = (0, 1/2, 1/2). It has 56% of its kinetic energy on Sb, 22% on S and 22% on N. N moves furthest. So the crystal would probably distort at 0 K, unless zero-point motion prevents it. Heat can make such a structure stable, which harmonic phonons can't show.", "The optical frequencies at Γ are without the shift of the longitudinal modes, which takes none above the highest.", "The sums over the modes don't count as values, since they need every mode to be real. With every imaginary mode, which is 1.4% of all, taken as a real one of the same size, the sums over the zone give a mean frequency of 258 cm⁻¹, a zero-point energy of 48.0 meV per atom, and at 298 K an entropy of 44.2 and a heat capacity of 22.3 J/(K·mol of atoms). The lowest gap in the spectrum runs from 101 to 108 cm⁻¹.", "The remaining notes are on the crystal's structure and ground state.", "The crystal's relaxation moved far from the starting structure."]}, "run_times": {"this_property": ["Our DFT code, r²SCAN+rVV10 single point (12 atoms, 64 k-points): 24 s on 4 vCPUs (AMD EPYC).", "Our DFT code, r²SCAN+rVV10 single point, 81 runs: from 6 s (12 atoms, 64 k-points) to 35 s (24 atoms, 32 k-points) on 16 vCPUs, summing to 21 min.", "Our DFT code, r²SCAN DFPT permittivity and Born charges with their ground state (12 atoms, 48 k-points, further k-points of its own for the field's response): 33 s on 16 vCPUs (AMD EPYC).", "phonopy, phonon spectrum and thermal properties from given force constants (12 atoms): 3 s on 4 vCPUs (AMD EPYC).", "phonopy, phonon density of states from given force constants (12 atoms): 2 s on 4 vCPUs (AMD EPYC).", "phonopy, phonon dispersion from given force constants (12 atoms): 2 s on 4 vCPUs (AMD EPYC).", "Together these used 5.9 vCPU-hours."]}}